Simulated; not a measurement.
{"formula": "HfMo2O8", "space_group": "P-31c", "property": "point defect", "of": {"defect": "interstitial Hf"}, "method": {"name": "r²SCAN+rVV10 supercell at one k-point, searched from several starting structures in PBEsol, corrected for its size, and set against HSE06's band edges", "program": "VASP 6.6.1, with our DFT code for the band edges and the permittivity, and pydefect 0.10.1 for the correction", "known_error": "This sort of defect wasn't checked systematically, but donors' levels deeper than 0.1 eV were 0.4 eV from measured ones on average, and anion vacancies' 0.6 eV; formation energies were 0.5 eV off for Schottky and Frenkel pairs, nearly all in halides, and a like calculation of neutral oxygen vacancies was 0.8 eV off."}, "notes": ["Charges from +4 to +2 were calculated, in a supercell of 66 atoms whose images lie 10.1 Å apart. There, at one mean-value k-point, away from Γ, VASP relaxed five defect structures with PBEsol, and then, with r²SCAN+rVV10, the best at each charge that the defect held. A relaxation stops, often at its first step in the second functional, once it is predicted to gain under 4 meV more in the first or 8 meV in the second, and that gain is counted. One that runs out of steps may have up to 50 meV left. The size correction (after Kumagai and Oba) uses a static permittivity of 7.2 to 13.3 by axis.", "Only its likeliest places were calculated, so a lower one may have been missed. Only the nearest neighbours are listed, so longer bonds may be left out.", "The remaining notes are on the crystal's structure and ground state.", "A real form can lie above another if it is made at high pressure or temperature. DFT can also misrank two forms, as r²SCAN puts rutile above anatase, and hcp Co above bcc.", "In a wide-gap oxide of Ti, V, Nb, Ta, Mo or W, the gap in r²SCAN+rVV10 is typically 0 to 15% below the measured edge of absorption, by our tests."], "caution": "Some of these results are doubtful; see the notes after them.", "structure": {"cell": {"a": 10.069, "c": 11.401}, "sites": [["Hf", "2b", 0, 0, 0], ["Hf", "4f", "1/3", "2/3", 0.0296], ["Mo", "12i", 0.0166, 0.3429, 0.6529], ["O", "12i", 0.0052, 0.1693, 0.1047], ["O", "12i", 0.0514, 0.3643, 0.8001], ["O", "12i", 0.1634, 0.4966, 0.1307], ["O", "12i", 0.1618, 0.5008, 0.5721]], "relaxed_in": "r²SCAN+rVV10", "starting_structure": "a calculated one from the Materials Project"}, "values": {"stable_charges": null, "transition_levels": null, "formation_energy_with_fermi_level_at_valence_band_top_eV": null, "formation_energy_with_fermi_level_in_mid_gap_eV": null}, "ground_state": {"method": "r²SCAN+rVV10", "program": "our DFT code", "energy_above_hull_meV_per_atom": 22, "magnetic_order": "none"}, "notes_on_the_results": {"notes": ["The band edges are HSE06's, by our DFT code, 4.7 eV apart. Aligned by the mean electrostatic potential, HSE06's valence-band top lies 0.67 eV below r²SCAN+rVV10's, and its conduction-band bottom 0.38 eV above r²SCAN+rVV10's, whose gap is 3.62 eV with the supercell's settings. These values leave out spin–orbit coupling, which narrows the ground state's gap by 0.07 eV. Unless it is said below, a deep level stays put while those edges move, so its depth changes by that edge's shift.", "The defect's levels aren't settled, since at a charge of +2 the whole cell rearranged. Started from the same rearrangement, the perfect supercell gains nothing that matters in PBEsol, so the rearrangement is the defect's own, and reaches too far for this cell.", "The study goes on without counting those runs of the defect, so none of the numbers below is settled. That leaves no calculated state at a charge of +2, though one there may be stable. It may lie far lower, so any formation energy below may be far too high, and any charge beyond those that were calculated is a guess. As the Fermi level rises through the gap, the defect's charge goes from +4 to +3, then +2, then +1, then 0. (+4/+3) lies 4.17 eV above the valence-band top and 0.50 eV below the conduction-band bottom: its electron traps itself on a single Hf (one with 6 O neighbours), though it is at the point of spreading. That comes from the closed shell's own orbital, counted from the band edge, which avoids the self-interaction that spreads such a carrier. This level moves with that edge, so HSE06's shift is no part of its depth. In our tests an electron that spreads this far over its neighbours came out up to 1 eV deeper than in HSE06, where that charge often wasn't stable. (+3/+2) isn't settled: at a charge of +2, a state that holds its electron may be missing. (+2/+1) isn't settled: at a charge of +2, a state that holds its electron may be missing. (+1/0) isn't settled: at a charge of +1, a further electron may well be held like the one before it, but this method can't show by how much. It isn't known whether the defect can turn negative.", "At a charge of +4, it has 6 O at 2.09 Å. At a charge of +3 the defect has the trapped electron. 39% of its orbital is on one Hf, with 10% on another Hf nearby. The first Hf's 6 bonds to O, of 2.09 Å, lengthen by between 0.02 and 0.06 Å. Farther out, two Hf at 3.07 Å move most, by 0.11 to 0.14 Å inwards.", "Formation energy, not settled: 0.51 eV with the Fermi level in mid-gap (−8.82 eV at the valence-band top and 8.72 eV or less at the conduction-band bottom), under the conditions of growth that favour the defect most, with a chemical potential, counted from the element at 0 K, of −8.27 eV for Hf, in equilibrium with solid HfO₂ from the Materials Project, solid MoO₃ and solid Mo₈O₂₃ from the Materials Project. Under the conditions that favour it least, it costs 1.12 eV more. Where the energy is below zero, the defect would form until it had moved the Fermi level. These energies put the crystal 19 meV per atom above its competing phases of other formulas, which is within the functional's error, so it is taken as level with them, which narrows the chemical potentials' range or fixes them.", "At a charge of +3 the defect can capture a hole from the valence-band top, which frees 4.17 eV. Its luminescence isn't settled, since its levels aren't, so these numbers are only for information. The atoms then move, by 3.0 amu^½ Å in mass-weighted distance, and give 1.26 eV to phonons, so the emission peaks at 2.91 eV. Of that relaxation, 0.64 eV is the correction for the cell's size, mostly for the ions' polarisation beyond it. The motion and its forces are only those within the cell. By the forces that set off that motion, the phonons' mean energy is 74 meV, and so the Huang–Rhys factor is 17. That makes the band 0.72 eV wide at half its height in the cold, and 0.76 eV at 300 K. The two states' parabolas cross 1.7 eV up, which is the classical barrier to capture without light. Any error in HSE06's gap passes into these energies.", "At a charge of +4 and +2 at least one starting structure didn't settle, or rearranged the whole cell, and is left out. Where Hf has a partly filled d or f shell, its levels are less sure, since r²SCAN misplaces such a shell.", "These further numbers aren't settled. A state at a charge of +2 isn't counted, since the whole cell rearranged. If it is counted, then by r²SCAN+rVV10's own states, at +4, +3 and +2, without the trapped one, (+3/+2) lies 0.23 eV below the conduction-band bottom. A carrier in a wide orbital is counted from its band edge there, and moves with it from r²SCAN to HSE06. The energy of so spread an electron depends on the cell. At its one k-point, the perfect crystal's lowest empty level lies 0.18 eV above the conduction-band bottom.", "The remaining notes are on the crystal's structure and ground state.", "The crystal lies 22 meV per atom above another structure of this formula, one from the Materials Project in space group C2/c."]}, "run_times": {"this_property": ["Our DFT code, r²SCAN single point (66 atoms, 12 k-points): 25 s on 4 vCPUs (AMD EPYC).", "Our DFT code, r²SCAN single point (66 atoms, 4×4×4 k-mesh): 26 s on 16 vCPUs (AMD EPYC).", "Our DFT code, r²SCAN single point with band energies, 3 runs (66 atoms): from 20 s (12 k-points, bands at 10 k-points) to 33 s (12 k-points, bands at 13 k-points) on 16 vCPUs (AMD EPYC), summing to 75 s.", "Our DFT code, HSE06 single point with band energies (66 atoms, 2×2×2 k-mesh, bands at 1 k-point): 5.0 min on 32 vCPUs (AMD EPYC).", "Our DFT code, r²SCAN DFPT Γ-point phonons, permittivity and Born charges with their ground state (66 atoms, 12 k-points, further k-points of its own for the field's response): 7.9 min on 16 vCPUs (AMD EPYC).", "pydefect, finite-size charge corrections, 16 runs: 2 to 6 s each on 4 vCPUs (AMD EPYC), summing to 52 s.", "Its runs, timed or not, include those on the perfect crystal, and any on an element, but not those behind its hull of competing phases."]}}